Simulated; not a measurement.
{"formula": "SrFe3Cl12", "space_group": "R3c", "property": "orbital make-up of the electronic states", "method": {"name": "r²SCAN+U+rVV10 (U = 2.5 eV on Fe), with Löwdin's projections of the states", "program": "our DFT code", "known_error": "In our tests on eleven compounds of Cr to Ni, VASP's U, which acts on other orbitals than our DFT code's, gave the d states 1 to 9 points more of the valence edge, in one made the lowest empty state another band's, and moved the d states' centre up by up to 0.4 eV and the anion's p down by up to 0.6 in the five where those were compared, while another choice of orbitals often changes a share by 10 to 60% of itself."}, "notes": ["Our DFT code projects the states on free atoms' orbitals, made orthogonal by Löwdin's method, and our own script averages over energy, so counts and shares are approximate.", "A shell's centre is the mean energy of the middle 80% of its filled states, over all its element's atoms, and its marks are the means around their 10% and 90% points. Its count includes its share of the bonds, so a formally empty shell has one too.", "Energies are from the Fermi level, and states are counted down to −12 eV, or −17 for Cl 3p. A shell may have gaps between its marks, so its centre is a mean and needn't be a level. Weight in a distant band can pull a mark far out, and the centre too.", "The U lowers the filled states of the shell that it acts on and raises the empty ones, so these figures depend on its size.", "Densities of states are of both spins, and are converged to about 5%, except beside narrow peaks and in dips. Those at the Fermi level are averaged over about 0.1 eV, so beside a steep edge they take in its tail.", "The rest of the states lies in shells that aren't named, such as most elements' outer s, or in no orbital, as between the atoms. Most metals' empty p shells aren't projected on, so their neighbours' counts and shares take in part of that weight.", "The empty d shell of Sr is projected on for the shares, and not for the counts.", "The d shell of Sr is wide enough to take in part of the neighbours' states, so its weight at the Fermi level can be too high.", "The remaining notes are on the crystal's structure and ground state.", "r²SCAN+U+rVV10 can choose the wrong magnetic order, or give one to a crystal that really has none."], "caution": "The crystal's structure or ground state is in some doubt; see the notes after the results.", "structure": {"cell": {"a": 10.383, "c": 32.782}, "sites": [["Sr", "6a", 0, 0, 0], ["Fe", "18b", 0.0163, 0.3703, 0.2786], ["Cl", "18b", 0.0166, 0.4861, 0.3349], ["Cl", "18b", 0.0804, 0.5502, 0.9524], ["Cl", "18b", 0.0928, 0.5358, 0.2287], ["Cl", "18b", 0.1031, 0.5561, 0.5999]], "relaxed_in": "r²SCAN+U+rVV10 (U = 2.5 eV on Fe)", "starting_structure": "a calculated one from the Alexandria database"}, "values": {"filled_shells": {"Fe 3d": {"electrons_per_atom": 5.8, "centre_eV": -5.21, "lower_mark_eV": -6.0, "upper_mark_eV": -1.4}, "Cl 3p": {"electrons_per_atom": 5.5, "centre_eV": -1.48, "lower_mark_eV": -3.2, "upper_mark_eV": -0.4}}, "states_at_the_fermi_level_per_eV_per_atom": 0.57, "mean_states_per_eV_per_atom_in_ranges_from_the_fermi_level": {"−1.5 to 0 eV": 1.6, "−0.3 to 0 eV": 0.87, "0 to 0.3 eV": 0.2, "0 to 1.5 eV": 0.04}, "shares_at_the_fermi_level_percent": {"Cl 3p": 92, "Fe 3d": 7, "the rest": 1}, "states_at_the_fermi_level_per_eV_per_atom_of_its_element": {"Sr 4d": 0.014, "Fe 3d": 0.21, "Cl 3p": 0.71}}, "ground_state": {"method": "r²SCAN+U+rVV10", "program": "our DFT code", "energy_above_hull_meV_per_atom": 121, "magnetic_order": "ferromagnetic", "kind_of_order_is_decided_in_this_method": false}, "notes_on_the_results": {"notes": ["Within 1.5 eV of the Fermi level the density of states, per eV and atom and averaged over about 0.1 eV, is highest (2.07) at −0.75 eV. It stays above half of that from −1.98 to −0.23 eV, which reaches beyond those 1.5 eV. Within 1.5 eV of the Fermi level it is lowest (0.000) at +1.35 eV.", "The remaining notes are on the crystal's structure and ground state.", "The magnetic order is undecided, since the lowest states are too close to rank with confidence.", "The electrons with a U may settle in several states, and this is the lowest that a search found in this cell.", "The ground state's Fermi level lies about 0.1 eV below a gap of about 2.4 eV, with 2 holes between them for every 32 atoms.", "The crystal comes out as a metal with its U, which suits insulators: a U favours moments, and an order of charges or orbitals that would open a gap can be missed."]}, "run_times": {"this_property": ["Our DFT code, r²SCAN+U+rVV10 single point with density of states, 2 runs (32 atoms, 4×4×4 k-mesh, 8×8×8 k-mesh for the density of states, spin-polarised): 4.7 to 10 min each on 16 vCPUs.", "Of these, the runs added for the analysis of the shells (methods run: r²SCAN+U+rVV10) used 2.7 vCPU-hours.", "Of these, the runs added for the analysis of the Fermi level (methods run: r²SCAN+U+rVV10) used 75 vCPU-minutes.", "A calculation may also rest on runs that weren't added for it."]}}